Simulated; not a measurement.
{"formula": "Hf6Co7Ga16", "space_group": "Fm-3m", "property": "magnetic ground state among collinear orders", "method": {"name": "r²SCAN", "program": "dft", "known_error": "On metals of V to Ni other than oxides and halides in our tests, it told rightly whether a magnet has a net moment or is an antiferromagnet in 82 of 96, made strong magnets' net moments 14% too large on average, and gave moments to 13 of 22 that have no magnetic order. Its competing phases and elements may have used any of our builds. Put on one zero, their energies agreed within 0.13 meV per atom in nine of ten, but about one magnetic run in fifty ended in another state."}, "notes": ["The moments are spins alone, and a site's is that within a sphere whose radius is about 0.4 of its atom's shortest bond.", "A label such as Co1 counts that element's sites, in the structure's order.", "The values with spin–orbit coupling rest on a further run, with no atom moved and the spins started along c. All the others leave it out.", "Moments that are too large can reverse the polarisation's sign, as they do in iron.", "r²SCAN puts the magnetic metals Cr, Fe and Co too low in energy beside many of their compounds, so one that has been made can seem unstable, most of all where that element is among its competing phases.", "In our tests r²SCAN made most magnetic metals' net moments too large, a few by over half. A weak moment can be several times too large, and even a large one may not be real."], "caution": "Some of these results are doubtful; see the notes after them.", "structure": {"cell": {"a": 11.92}, "sites": [["Hf", "24e", 0.3011, 0, 0], ["Co", "4a", 0, 0, 0], ["Co", "24d", 0, 0.25, 0.25], ["Ga", "32f", 0.1211, 0.1211, 0.1211], ["Ga", "32f", 0.3402, 0.3402, 0.3402]], "relaxed_in": "r²SCAN", "starting_structure": "a calculated one from the Materials Project"}, "values": {"magnetic_order": "ferrimagnetic", "kind_of_order_is_decided_in_this_method": true, "net_moment_μB_per_formula_unit": 4.21, "magnetisation_T": 0.12, "site_moments_μB": {"Hf": 0.09, "Co1": -0.7, "Co2": 0.68}, "spin_polarisation_at_fermi_level_percent": -49, "with_spin_orbit": {"sizes_of_spin_moments_μB": {"Co": 0.63}, "net_spin_moment_μB_per_formula_unit": 3.83}, "without_it_on_the_same_k_points": {"sizes_of_spin_moments_μB": {"Co": 0.64}, "net_spin_moment_μB_per_formula_unit": 3.9}, "list_of_orders": [{"order": "the ground state's order (spins opposed in all of the Co1–Co2 pairs at 4.21 Å, none of the Co2–Co2 pairs at 4.21 Å and none at 5.96 Å)", "energy_meV_per_magnetic_atom": 0}, {"order": "spins opposed in 3/4 of the Co1–Co2 pairs at 4.21 Å, 1/4 of the Co2–Co2 pairs at 4.21 Å and half at 5.96 Å", "energy_meV_per_magnetic_atom": 10.2}, {"order": "spins opposed in 2/3 of the Co2–Co2 pairs at 4.21 Å and 4/9 at 5.96 Å (0.6 μB on only 6/7 of the Co)", "energy_meV_per_magnetic_atom": 13.6}]}, "ground_state": {"method": "r²SCAN", "program": "dft", "energy_above_hull_meV_per_atom": 60}, "notes_on_the_results": {"notes": ["By their coarse meshes of k-points, the list's energies can be several meV off.", "The polarisation is averaged over about 0.1 eV, and is negative since it favours the minority spin.", "Spins are opposed in all of the Co1–Co2 pairs at 4.21 Å and in none of the Co2–Co2 pairs at 4.21 Å.", "This is the lowest state found from 15 collinear starts. The list's distances and energies, per Co, are from rougher runs with fewer k-points, on the structure relaxed from parallel spins. Some spins of a parallel start turned over by themselves, so there is no relaxed parallel state to compare with. The list leaves out further states, from +14.8 up."]}}